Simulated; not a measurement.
{"formula": "Rb3Sc(BO3)2", "space_group": "P-3m1", "property": "spin–orbit splittings at the band edges", "method": {"name": "r²SCAN with spin–orbit coupling", "program": "dft", "known_error": "In our tests on 11 semiconductors with no atom heavier than tellurium, r²SCAN's split-off energies were typically 5% under the measured ones (in Carrier and Wei, arXiv:cond-mat/0403409), while its gaps are usually too narrow, and its spin splittings have had only one test against measurement (Sakano et al., arXiv:1205.3005)."}, "notes": ["The bands, and so the gap, were made self-consistent with spin–orbit coupling, with no atom moved.", "The crystal has an inversion, which with time reversal keeps every level twofold, so no band's spins are split.", "The remaining notes are on the crystal's structure and ground state.", "The gap in r²SCAN is typically 20 to 30% too narrow, by our tests."], "structure": {"cell": {"a": 5.445, "c": 6.961}, "sites": [["Rb", "1a", 0, 0, 0], ["Rb", "2d", "1/3", "2/3", 0.2371], ["Sc", "1b", 0, 0, 0.5], ["B", "2d", "1/3", "2/3", 0.6751], ["O", "6i", 0.1861, 0.8139, 0.6773]], "relaxed_in": "r²SCAN", "starting_structure": "a calculated one from the Alexandria database"}, "values": {"r²SCAN_gap_without_the_coupling_eV": 3.18, "r²SCAN_gap_with_the_coupling_eV": 3.18, "valence_top_at": "Γ", "conduction_bottom_at": "Γ", "valence_spin_splitting_meV": 0, "valence_spin_splitting_coefficient_α_eV_Å": 0, "conduction_spin_splitting_meV": 0, "conduction_spin_splitting_coefficient_α_eV_Å": 0}, "ground_state": {"method": "r²SCAN", "program": "dft", "energy_above_hull_meV_per_atom": 12, "magnetic_order": "none"}, "notes_on_the_results": {"notes": ["Without the coupling, neither edge is a threefold level that lies clear of the other bands, so no split-off energy is given."]}, "run_times": {"this_property": ["r²SCAN+SOC single point with band energies (12 atoms, 72 k-points, with a search for the band edges over many further k-points): 9 s on 16 vCPUs (Intel Xeon)."]}}